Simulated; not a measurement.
{"formula": "Cr2S3", "space_group": "R-3m", "property": "relaxed structure and formation energy", "method": {"name": "r²SCAN+rVV10", "program": "dft", "known_error": "On layered crystals in our tests, it missed measured formation enthalpies by 0.08 eV per atom and volumes by 1.9% on average. Its competing phases and elements may have used any of our builds. Put on one zero, their energies agreed within 0.13 meV per atom in nine of ten, but about one magnetic run in fifty ended in another state."}, "notes": ["The hull is built from a list of measured and predicted phases of these elements, in the same method. Most of those were relaxed by a learned potential and then loosely by DFT, which in a few left the potential's cell as it was.", "In our tests the cohesive energies of 22 transition metals missed by 0.4 eV per atom on average, and a compound carries its elements' errors in proportion.", "A label such as S1 counts that element's sites, in the structure's order.", "The formation energy is relative to antiferromagnetic bcc Cr and orthorhombic S₈.", "Its gap is called direct or indirect in the zone of the magnetic cell, which is twice as large as the crystal's primitive cell and folds its bands.", "Without a U, the gap in r²SCAN+rVV10 of a compound with moments on an open d shell can be several times too narrow.", "r²SCAN+rVV10 can choose the wrong magnetic order, or give one to a crystal that really has none."], "values": {"formation_energy_eV_per_atom": -0.955, "energy_above_hull_meV_per_atom": 105, "cohesive_energy_eV_per_atom": 4.3, "band_gap_eV": 1.14, "gap_is_direct": false, "least_direct_gap_eV": 1.45, "density_g_per_cm3": 3.54, "volume_Å3_per_atom": 18.78, "magnetic_order": "antiferromagnetic", "kind_of_order_is_decided_in_this_method": true, "net_moment_μB_per_formula_unit": 0.0, "dimensions_of_bonding": 2, "is_polar": false, "nearest_neighbours_Å": {"Cr–S": 2.33}, "neighbours": {"Cr": "6 S (3 at 2.33 and 3 at 2.53 Å) [CrS₆ octahedron, angles 85 to 95°]", "S1": "6 Cr at 2.53 Å", "S2": "3 Cr at 2.33 Å"}, "shortest_distances_of_other_pairs_Å": {"Cr–Cr": 3.42}, "lowest_mixture_of_other_formulas": [{"formula": "Cr5S8", "space_group": "C2/m", "share_of_atoms": 0.65, "formation_energy_eV_per_atom": -0.992, "structure_is_from": "the Materials Project"}, {"formula": "Cr3S4", "space_group": "C2/m", "share_of_atoms": 0.35, "formation_energy_eV_per_atom": -1.035, "structure_is_from": "the Materials Project"}], "energy_above_that_mixture_meV_per_atom": 52}, "measured": ["Measured on Cr2S3 (phase not stated): band gap 0.9 eV (n-type).", "Measured on Cr2S3 (R-3): band gap 0.98 eV (powder, UV-Vis absorption).", "Measured on Cr2S3 (phase not stated): cohesive energy 4.05 eV per atom (heats of formation).", "Measured on Cr2S3 (trigonal): density 3.6 g/cm³ (powder, pyknometric).", "Measured on Cr2S3 (phase not stated): density 3.8 g/cm³.", "Measured on Cr2S3 (hexagonal): density 3.8 g/cm³ (298 K).", "Measured on Cr2S3 (phase not stated): formation enthalpy -0.954 eV/atom (298 K).", "Measured on Cr2S3 (phase not stated): formation enthalpy -110 kcal/mol (298 K).", "Measured on Cr2S3 (phase not stated): formation enthalpy -110 kcal/mol, or -0.954 eV/atom (298 K)."], "structure": {"cell": {"a": 3.425, "c": 27.73}, "sites": [["Cr", "6c", 0, 0, 0.2767], ["S", "3a", 0, 0, 0], ["S", "6c", 0, 0, 0.4344]], "relaxed_in": "r²SCAN+rVV10", "before_relaxation": {"source": "a calculated one from the Open Quantum Materials Database", "space_group": "R-3m", "cell": {"a": 3.419, "c": 27.871}, "sites": [["Cr", "6c", 0, 0, 0.2761], ["S", "3a", 0, 0, 0], ["S", "6c", 0, 0, 0.4346]]}}, "notes_on_the_results": {"notes": ["DFT reaches this structure both by itself and after a learned potential has taken the relaxation's first steps. No distortion of lower symmetry was looked for, except any that an order of spins or orbitals brings, so the crystal may be unstable against one.", "Through its 6 S, Cr shares edges with 9 Cr, and corners with 3 Cr (Cr–S–Cr 180°).", "The strongest bonds, judged by their lengths, form layers, and the shortest contact between those is S–S at 3.64 Å.", "The crystal lies 105 meV per atom above another structure of this formula, a measured one (COD 9007441) in space group R-3. That structure has a formation energy of −1.059 eV per atom and 16.9 Å³ per atom, and is listed with 10 atoms in its primitive cell. On its own mesh of k-points, that structure's gap is 0.8 eV in r²SCAN+rVV10 (a full calculation may find another magnetic order, and a gap that differs by about 1 eV)."]}, "run_times": {"relaxation_and_ground_state": ["The learned potential PET-OMat, first guess at the structure, which DFT may not use (5 atoms): 9 s on 4 vCPUs (AMD EPYC).", "r²SCAN+rVV10 single point, 11 runs: from 5 s (5 atoms, 242 k-points, light settings) to 20 s (5 atoms, 512 k-points, spin-polarised) on 4 vCPUs (Intel Xeon), summing to 1.9 min.", "r²SCAN+rVV10 single point, 6 runs (spin-polarised, light settings): from 3 s (10 atoms, 196 k-points) to 18 s (20 atoms, 128 k-points) on 16 vCPUs, summing to 60 s.", "r²SCAN+rVV10 relaxation, 2 runs (5 atoms, 98 k-points, spin-polarised): 13 s (3 steps) and 22 s (7 steps) on 4 vCPUs (Intel Xeon).", "r²SCAN+rVV10 relaxation, 4 runs (spin-polarised): from 3 s (5 atoms, 512 k-points, 2 steps) to 12 s (5 atoms, 242 k-points, 4 steps) on 16 vCPUs, summing to 27 s.", "r²SCAN+rVV10 single point with band energies, 3 runs (10 atoms, 256 k-points, spin-polarised): from 8 s (bands at 57 k-points) to 17 s (bands at 62 k-points) on 16 vCPUs (Intel Xeon), summing to 36 s.", "Together these used 43 vCPU-minutes."]}}